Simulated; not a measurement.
{"formula": "BaCrO3", "space_group": "P6_3/mmc", "property": "magnetic ordering temperature, exchange couplings and magnons", "method": {"name": "r²SCAN linear response, with a classical Monte Carlo", "program": "The DFT code and UppASD 6.0.2"}, "notes": ["The spins are turned slightly, with all the electrons free to relax, and the energy is mapped on E = −Σ J e·e over pairs of unit vectors, so a positive J favours parallel spins.", "The response leaves out the U with which the crystal was relaxed.", "The Curie–Weiss temperature is much rougher than an ordering temperature, and can have the wrong sign where couplings compete.", "A coupling's neighbours are the number of such pairs that an atom of its first site has, on average.", "The remaining notes are on the crystal's structure and ground state.", "r²SCAN+U can choose the wrong magnetic order, or give one to a crystal that really has none."], "caution": "Some of these results are doubtful; see the notes after them.", "structure": {"cell": {"a": 5.658, "c": 9.267}, "sites": [["Ba", "2a", 0, 0, 0], ["Ba", "2c", "1/3", "2/3", 0.25], ["Cr", "4f", "1/3", "2/3", 0.6104], ["O", "6g", 0.5, 0, 0], ["O", "6h", 0.8126, 0.6252, 0.25]], "relaxed_in": "r²SCAN+U (U = 1 eV on Cr)", "starting_structure": "a calculated one from the Materials Project"}, "values": {"curie_temperature_K": 191, "mean_field_temperature_K": 469, "curie_weiss_temperature_K": 469, "model_keeps_the_order": true, "magnon_bandwidth_meV": 351, "spin_wave_stiffness_meV_Å2": 85, "exchange_stiffness_pJ_per_m": 1.1, "mean_spins_with_what_they_induce_μB": {"Cr": 2.0}, "chief_couplings": [{"pair": "Cr–Cr", "distance_Å": 2.59, "neighbours": 1, "J_meV": 52.6}, {"pair": "Cr–Cr", "distance_Å": 3.85, "neighbours": 3, "J_meV": 39.3}, {"pair": "Cr–Cr", "distance_Å": 5.66, "neighbours": 12, "J_meV": -4.7}, {"pair": "Cr–Cr", "distance_Å": 6.22, "neighbours": 6, "J_meV": 0.8}]}, "ground_state": {"method": "r²SCAN+U", "program": "dft", "energy_above_hull_meV_per_atom": 64, "magnetic_order": "ferromagnetic"}, "notes_on_the_results": {"notes": ["An oxide or a halide without a gap is often a false metal, whose couplings can be far from the real crystal's.", "In this calculation it is a metal.", "All of one atom's couplings add up to: Cr +121 meV. The model fades them out between 12 and 24 Å, and each sum is of the faded ones, though the chief couplings are given whole.", "In the model this order is stable against every small turn, so no spiral, canting or other order lies lower.", "Couplings that oppose this order cancel 33% of those that favour it. The Monte Carlo's figure is sensitive to errors in that share.", "The magnons are from linear spin-wave theory without anisotropy. Their stiffness is the geometric mean of three principal values that run from 62 to 160 meV Å². The higher magnons would be broadened by the electrons' spin flips.", "The response is on a k-mesh of 486 points, with a smearing of 0.1 eV.", "A metal's distant couplings converge slowly. In our test on 142 metals of up to 16 atoms, by the force theorem, a k-mesh 1.5 times as fine, with the couplings faded out by 36 Å, changed the mean-field temperature by a median 1%. It changed those stiffnesses and magnon speeds that we would give as values by a median 3%, and one in ten by over 14%, and it reversed the order's stability against small turns in 9 of the metals.", "The remaining notes are on the crystal's structure and ground state.", "The Cr ions lie on a symmetry axis and, by a rough count from the net moment, may have their d level partly filled. Uniform strains that split it led to no clearly lower state, but no run started from a Jahn–Teller distortion that alternates from ion to ion. So r²SCAN+U could have missed a gap that needs such a distortion, or an order of the orbitals or charges.", "The crystal comes out as a metal with its U, which suits insulators: a U favours moments, and an order of charges or orbitals that would open a gap can be missed."]}, "run_times": {"this_property": ["r²SCAN single point (20 atoms, 75 k-points, spin-polarised, light settings): 22 s on 4 vCPUs (Intel Xeon).", "r²SCAN single point with exchange couplings (20 atoms, 486 k-points, spin-polarised): 8.2 min on 8 vCPUs (Intel Xeon).", "UppASD, classical Heisenberg Monte Carlo temperature scan with the model's ground state and spin waves (4 spins and 1,830 couplings per cell, supercells of some thousands of spins): 5.3 min on 2 vCPUs (AMD EPYC).", "Together these used 78 vCPU-minutes."]}}